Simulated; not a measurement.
{"reaction": "Se(NEt2)2 → SeH(NEt2) + EtN=CHMe", "what": "β-Hydride elimination from NEt2 in bis(diethylamido)selenium, in the gas", "ligands": {"NEt2": "diethylamido"}, "about": "Each species is calculated as one uncharged molecule in vacuum, in its lowest form found, whatever its form in a real solid, liquid or vapour. Molecules are chosen to fill series, and some have never been made.", "series": ["β-Hydride elimination from NEt2 in M(NEt2)2, in the gas", "β-Hydride elimination from X in SeX2, in the gas"], "method": {"program": "The DFT code, in Gaussian basis sets, with all electrons and scalar relativity (X2C).", "structures": "Shapes, conformers and spins were searched with the learned potential OrbMol-v2. The lowest few of each spin were then relaxed in PBE0-D3(BJ), which also gave the harmonic vibrations. That used x2c-TZVPPall on C and H, and the energies' basis on other atoms.", "energies": "Single points on those structures, each with a search for lower electronic states, in x2c-TZVPPall (quadruple zeta from K on) with added diffuse functions, and with no counterpoise correction. Open shells are unrestricted, and so is a singlet where that lowers it. Each species has the spin that is lowest in ωB97M-V, which is the main method. ωB97M(2) is a double hybrid.", "CCSD(T)": "On restricted Hartree–Fock orbitals, in x2c-TZVPPall, plus MP2's change on going to x2c-QZVPPall with added diffuse functions. Hf to Hg instead have cc-pwCVTZ-PP and cc-pwCVQZ-PP, with core potentials. The valence is correlated, with any shells just under it, and the rest is frozen. It isn't extrapolated to a complete basis.", "thermal_terms": "An ideal gas at 1 bar, of rigid rotors with PBE0-D3(BJ)'s unscaled harmonic vibrations. The entropy of modes under about 100 cm⁻¹ is damped by Grimme's formula. Only one conformer counts, so entropies and free energies of floppy molecules are rough. All the methods share these terms, and the spin–orbit shift.", "charges_and_bond_orders": "Intrinsic charges and spin populations come from the DFT code's own form of intrinsic atomic orbitals, and bond orders are Wiberg–Mayer indices in similar orbitals.", "spin_orbit_coupling": "Only degenerate radicals' first-order lowering is counted, from their PBE0 orbitals, or for a free atom from the DFT code's built-in PBE atom."}, "check_against_measurements": "This kind of step is unchecked, as the check had no such case. On 16 measured enthalpies of reductive elimination (of H2, CH4, SiH4 or a halogen, mostly from groups 13 and 14), ωB97M-V is off by a mean of 11 kJ/mol (3.7%), and passes the marks that were set beforehand.", "check_of_the_search": "Of 139 random reactions that were searched again, with 2.5 times the effort and other random starts, 0 of 263 species and 2 of 32 saddles came out over 4 kJ/mol lower. The largest fall in a barrier was 41 kJ/mol (13%). The reaction enthalpies moved by a mean of 0.1 kJ/mol (0.04%). That leaves out 1 whose repeat hadn't ended.", "doubts": ["Some of these results are doubtful; see the notes after them."], "products_less_reactants": {"enthalpy_at_298_K_kJ_per_mol": {"ωB97M-V": 30.9, "PBE0-D3(BJ)": 38.1, "r²SCAN-D4": 31.1, "ωB97M(2)": 34.1, "CCSD(T)": 30.6}, "agreement": "The 5 values agree on its sign. They span 7 kJ/mol, or 24% of ωB97M-V's.", "its_parts_kJ_per_mol": {"ωB97M-V electronic energy": 47.9, "spin–orbit shift": 0.0, "PBE0-D3(BJ) zero-point energy": -18.7, "heating to 298 K": 1.7}, "PBE0-D3(BJ)_entropy_at_298_K_J_per_mol_K": 198, "ωB97M-V_Gibbs_energy_at_1_bar_kJ_per_mol": {"298 K": -28, "500 K": -70, "700 K": -112}, "D3(BJ)_dispersion's_part_of_PBE0's_value_kJ_per_mol": 24.0}, "barrier": {"path": "One step, in the reactant's spin, in which a hydrogen moves from the ligand's β carbon to the centre, through a four-membered ring. No other mechanism was searched, and one may be faster.", "search": "It's the lowest found in 48 tries with the learned potential OrbMol-v2, refined in PBE0-D3(BJ). Only the potential's own saddle, which lies close by, was followed downhill to both sides.", "check_against_measurements": "This reaction counts as unchecked, as the check had too few cases like it. A check on 9 measured activation energies (of β-hydride elimination from alkyls of B, Al and Ga, and of the decay of SiH4, Si2H6 and GeH4) missed its marks, as only 5 gave a saddle in PBE0. With ωB97M-V added for such saddles, 9 of the same cases give one, and ωB97M-V is off by a mean of 10 kJ/mol (6.3%), and most on Si2H6, whose saddle lies under its products. Its changes between like molecules are 83% off, and too few are clear for a verdict.", "from_the_separate_reactants_to_the_saddle_without_tunnelling": {"enthalpy_at_298_K_kJ_per_mol": {"ωB97M-V": 221.0, "PBE0-D3(BJ)": 187.1, "r²SCAN-D4": 160.6, "ωB97M(2)": 207.8, "CCSD(T)": 194.7}, "agreement": "The 5 values agree on its sign. They span 60 kJ/mol, or 27% of ωB97M-V's.", "its_parts_kJ_per_mol": {"ωB97M-V electronic energy": 237.5, "spin–orbit shift": 0.0, "PBE0-D3(BJ) zero-point energy": -17.0, "heating to 298 K": 0.5}, "PBE0-D3(BJ)_entropy_at_298_K_J_per_mol_K": 9, "ωB97M-V_Gibbs_energy_at_1_bar_kJ_per_mol": {"298 K": 218, "500 K": 218, "700 K": 217}, "D3(BJ)_dispersion's_part_of_PBE0's_value_kJ_per_mol": 9.8}, "saddle_in_PBE0-D3(BJ)": {"imaginary_wavenumber_cm⁻¹": 376, "breaking": [{"bond": "C–H", "length_Å": 1.304, "order": 0.51}, {"bond": "Se–N", "length_Å": 2.462, "order": 0.41}], "forming": [{"bond": "Se–H", "length_Å": 1.789, "order": 0.38}], "moving_hydrogen's_intrinsic_charge_e": 0.09, "centre's_intrinsic_charge_e": 0.23, "atoms_Å": "Se 0.000 0.000 0.000; C -0.458 -0.946 2.969; C 0.026 0.479 2.847; N 0.464 0.860 1.515; C 1.149 2.136 1.441; C 0.221 3.335 1.551; H 0.307 -1.651 2.641; H -1.349 -1.122 2.366; H -0.699 -1.156 4.013; H -0.765 1.161 3.188; H 0.874 0.636 3.526; H 1.901 2.173 2.239; H 1.681 2.171 0.490; H -0.314 3.349 2.503; H 0.790 4.264 1.477; H -0.515 3.318 0.745; C 1.493 -1.790 -4.013; C 1.320 -0.971 -2.738; N 0.146 -1.408 -2.015; C -1.033 -0.800 -2.272; C -1.281 0.122 -3.452; H 1.523 -2.854 -3.775; H 2.425 -1.518 -4.513; H 0.674 -1.625 -4.714; H 2.186 -1.144 -2.097; H 1.316 0.099 -2.981; H -1.885 -1.448 -2.042; H -1.245 0.025 -1.285; H -2.265 0.583 -3.361; H -1.259 -0.442 -4.387; H -0.541 0.918 -3.517"}}, "rates": {"method": "Transition-state theory for this one path, with no tunnelling or recrossing. It's capped where the step or its reverse would outrun the collisions of hard spheres 5 Å across. It's the forward rate alone, in the high-pressure limit, so a small molecule at a reactor's pressure can be far slower, and a surface far faster. The rates aren't checked against measurements, and an error of 10 kJ/mol changes one 8-fold at 300 °C. The methods share their entropies, whose error can be tenfold too, and isn't in the spread.", "200 °C": {"log10_of_the_rate_per_s": {"ωB97M-V": -11.0, "PBE0-D3(BJ)": -7.3, "r²SCAN-D4": -4.4, "ωB97M(2)": -9.6, "CCSD(T)": -8.1}, "spread_across_methods_in_powers_of_ten": 6.7, "in_ωB97M-V": {"set_by": "the saddle", "ΔH_kJ_per_mol": 221, "log10_of_the_prefactor_of_exp(−ΔH/RT)_per_s": 13.3}}, "300 °C": {"log10_of_the_rate_per_s": {"ωB97M-V": -6.7, "PBE0-D3(BJ)": -3.7, "r²SCAN-D4": -1.2, "ωB97M(2)": -5.6, "CCSD(T)": -4.4}, "spread_across_methods_in_powers_of_ten": 5.5, "in_ωB97M-V": {"set_by": "the saddle", "ΔH_kJ_per_mol": 221, "log10_of_the_prefactor_of_exp(−ΔH/RT)_per_s": 13.4}}, "400 °C": {"log10_of_the_rate_per_s": {"ωB97M-V": -3.7, "PBE0-D3(BJ)": -1.1, "r²SCAN-D4": 1.0, "ωB97M(2)": -2.7, "CCSD(T)": -1.7}, "spread_across_methods_in_powers_of_ten": 4.7, "in_ωB97M-V": {"set_by": "the saddle", "ΔH_kJ_per_mol": 221, "log10_of_the_prefactor_of_exp(−ΔH/RT)_per_s": 13.4}}}, "species": [{"species": "Se(NEt2)2", "name": "bis(diethylamido)selenium", "formula": "C8H20N2Se", "spin": "singlet", "starts_relaxed": {"by the learned potential": 72, "by DFT, until clearly higher": 2}, "in_PBE0-D3(BJ)": {"bonds_to_the_centre": [{"ligand": "NEt2", "count": 1, "distances_Å": {"Se–N": 1.836}, "bond_order": 0.95, "relaxed_force_constant_N_per_m": 258, "ligand's_intrinsic_charge_e": -0.19}, {"ligand": "NEt2", "count": 1, "distances_Å": {"Se–N": 1.853}, "bond_order": 0.9, "relaxed_force_constant_N_per_m": 245, "ligand's_intrinsic_charge_e": -0.22}], "angles_degrees": {"N–Se–N": [103]}, "centre's_charge_e": {"intrinsic": 0.41, "Bader": 0.69}, "dipole_moment_D": 1.37, "highest_filled_level_eV": -6.14, "orbital_gap_eV": 5.91, "zero_point_energy_kJ_per_mol": 731.3, "entropy_at_298_K_J_per_mol_K": 510, "strongest_harmonic_infrared_bands_[cm⁻¹,km/mol]": [[1398, 58], [2982, 105], [3053, 65], [3130, 112], [3137, 56]], "atoms_Å": "Se 0.000 0.000 0.000; C -0.662 -2.073 2.408; C 0.764 -1.736 2.031; N 0.928 -0.372 1.541; C 2.319 0.064 1.549; C 2.462 1.570 1.511; H -1.328 -2.027 1.546; H -1.035 -1.373 3.157; H -0.708 -3.082 2.822; H 1.393 -1.819 2.923; H 1.156 -2.467 1.309; H 2.754 -0.309 2.482; H 2.890 -0.401 0.734; H 1.967 2.022 2.372; H 3.517 1.848 1.529; H 2.015 1.989 0.609; C 2.652 0.112 -2.059; C 1.367 -0.612 -2.387; N 0.723 -1.197 -1.217; C -0.138 -2.331 -1.523; C -1.364 -2.024 -2.368; H 2.468 0.940 -1.374; H 3.099 0.520 -2.968; H 3.369 -0.566 -1.594; H 0.698 0.061 -2.943; H 1.587 -1.445 -3.065; H 0.483 -3.078 -2.032; H -0.449 -2.778 -0.577; H -1.948 -2.930 -2.543; H -1.089 -1.612 -3.341; H -2.007 -1.301 -1.860"}}, {"species": "SeH(NEt2)", "name": "(diethylamido)hydridoselenium", "formula": "C4H11NSe", "spin": "singlet", "starts_relaxed": {"by the learned potential": 36, "by DFT, until clearly higher": 3}, "in_PBE0-D3(BJ)": {"bonds_to_the_centre": [{"ligand": "H", "count": 1, "distances_Å": {"Se–H": 1.487}, "bond_order": 0.94, "relaxed_force_constant_N_per_m": 302, "ligand's_intrinsic_charge_e": 0.02}, {"ligand": "NEt2", "count": 1, "distances_Å": {"Se–N": 1.846}, "bond_order": 0.96, "relaxed_force_constant_N_per_m": 277, "ligand's_intrinsic_charge_e": -0.16}], "angles_degrees": {"H–Se–N": [98]}, "centre's_charge_e": {"intrinsic": 0.14, "Bader": 0.45}, "dipole_moment_D": 1.37, "highest_filled_level_eV": -6.62, "orbital_gap_eV": 6.35, "zero_point_energy_kJ_per_mol": 384.7, "entropy_at_298_K_J_per_mol_K": 378, "strongest_harmonic_infrared_bands_[cm⁻¹,km/mol]": [[1400, 37], [2280, 55], [2954, 115], [3057, 67], [3132, 43]], "atoms_Å": "Se 0.000 0.000 0.000; H 0.119 1.459 -0.263; C 2.892 -0.495 1.387; C 2.770 0.005 -0.035; N 1.608 -0.522 -0.740; C 1.687 -0.293 -2.178; C 0.689 -1.101 -2.974; H 3.817 -0.124 1.833; H 2.058 -0.155 2.002; H 2.909 -1.585 1.407; H 2.782 1.108 -0.054; H 3.645 -0.325 -0.604; H 1.588 0.779 -2.417; H 2.700 -0.584 -2.475; H 0.804 -2.165 -2.761; H 0.849 -0.942 -4.042; H -0.336 -0.815 -2.738"}}, {"species": "EtN=CHMe", "name": "N-ethylethanimine", "formula": "C4H9N", "smiles": "CC=NCC", "spin": "singlet"}], "notes_on_the_results": {"doubts": ["ωB97M-V's barrier is 26 kJ/mol above CCSD(T)'s 211 (both electronic), so the main value is unsure."]}, "run_times": ["search over shapes, conformers and spins, with the learned potential OrbMol-v2, 3 runs (14 to 31 atoms): 39 to 566 s each on 4 vCPUs (AMD EPYC, Intel Xeon).", "PBE0-D3(BJ) relaxations and vibrations, in the DFT code (31 atoms): 324 s on 16 vCPUs (AMD EPYC).", "single points in four functionals, with PBE0's charges and bond orders, in the DFT code, 2 runs (31 atoms): 154 to 291 s each on 16 vCPUs (AMD EPYC).", "PBE0-D3(BJ) relaxations and vibrations, in the DFT code (17 atoms): 185 s on 8 vCPUs (AMD EPYC).", "single points in four functionals, with PBE0's charges and bond orders, in the DFT code (17 atoms): 96 s on 8 vCPUs (AMD EPYC).", "PBE0-D3(BJ) relaxations and vibrations, in the DFT code (14 atoms): 23 s on 4 vCPUs (AMD EPYC).", "single points in four functionals, with PBE0's charges and bond orders, in the DFT code (14 atoms): 47 s on 4 vCPUs (AMD EPYC).", "CCSD(T) in a triple-zeta basis, and MP2 in a quadruple-zeta one, in the DFT code, 2 runs (31 atoms): 55 to 56 s each on one H200.", "CCSD(T) in a triple-zeta basis, and MP2 in a quadruple-zeta one, in the DFT code, 2 runs (14 to 17 atoms): 19 to 207 s each on 16 vCPUs (AMD EPYC).", "search for the saddle point, with the learned potential OrbMol-v2 (31 atoms): 2,021 s on 4 vCPUs (AMD EPYC).", "PBE0-D3(BJ) saddle search and vibrations, in the DFT code (31 atoms): 205 s on 16 vCPUs (AMD EPYC)."]}